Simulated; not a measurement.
{"formula": "Hf4ZrCo5", "space_group": "P4/mmm", "property": "magnetic moments under pressure", "method": {"name": "r²SCAN, from cells of slightly less and more volume with the shape and atoms relaxed, at 0 K", "program": "dft", "known_error": "In our tests of r²SCAN on three strongly magnetic metals, the net moment's fall with pressure was within 12% of the measured one in two of them, but three times too small in YFe₂, and in 29 crystals whose d ln m/d ln V was 1 or more, another meta-GGA found no magnetic order in half, and typically differed by a factor of two in the rest."}, "notes": ["The values leave out spin–orbit coupling.", "The remaining notes are on the crystal's structure and ground state.", "r²SCAN puts the magnetic metals Cr, Fe and Co too low in energy beside many of their compounds, so one that has been made can seem unstable, most of all where that element is among its competing phases.", "r²SCAN can give a metal moments that are too large, or that the real one lacks, and can choose the wrong order."], "values": {"log_moment_slope_with_log_volume": 1.67, "hydrostatic_bulk_modulus_GPa": 146}, "structure": {"cell": {"a": 3.175, "c": 15.902}, "sites": [["Hf", "2g", 0, 0, 0.2013], ["Hf", "2g", 0, 0, 0.4004], ["Zr", "1a", 0, 0, 0], ["Co", "1d", 0.5, 0.5, 0.5], ["Co", "2h", 0.5, 0.5, 0.1031], ["Co", "2h", 0.5, 0.5, 0.3012]], "relaxed_in": "r²SCAN", "starting_structure": "a calculated one from the Alexandria database"}, "ground_state": {"method": "r²SCAN", "program": "dft", "energy_above_hull_meV_per_atom": 1, "magnetic_order": "ferromagnetic"}, "notes_on_the_results": {"notes": ["With 2% less and more volume (steps of 0.02 in ln V), and the shape and atoms relaxed, in the same magnetic order, the pressure changes by +3.05 and −2.81 GPa, which is a bulk modulus of 146 GPa. Each 1% of volume changes a by 0.33% and c by 0.33%.", "The integral of the spin density's size, which is 0.97 μB per atom, changes by −3.33% when squeezed and by +3.36% when stretched, so d ln m/d ln V is 1.67. The net moment changes by +0.007 and −0.010 μB per formula unit."]}, "run_times": {"this_property": ["r²SCAN relaxation in a fixed cell, 5 runs (10 atoms, 576 k-points, spin-polarised): from 18 s (3 steps) to 46 s (1 step) on 16 vCPUs, summing to 2.8 min."]}}